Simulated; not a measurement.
{"formula": "P3N5", "space_group": "Imm2", "property": "Pockels effect", "method": {"name": "r²SCAN perturbation theory for χ⁽²⁾, the Raman tensors, the Born charges and the vibrations at Γ, in a clamped cell at 0 K and at low optical frequency", "program": "The DFT code, with our own scripts for combining those by Veithen, Gonze and Ghosez's formula", "known_error": "In our tests on ten bulk crystals with gaps over 1.5 eV in r²SCAN, a main entry was typically 16% from the measured one and 0.6 to 1.3 times it, but three or four times off against films of AlN and GaN, and other entries were rougher."}, "notes": ["r is in Voigt's notation, with x, y and z along a, b and c. Symmetry gives the entries that aren't listed, and all change sign in the inverted crystal.", "Each largest value is over all polarisations of the light and directions of the field. The field's sense, which isn't given, is the one that makes r positive, and its parts' signs follow that.", "A field E changes the refractive index n by −n³rE/2.", "The remaining notes are on the crystal's structure and ground state.", "The measured crystal that matches it was made under high pressure, and may be only metastable at normal pressure.", "A real form can lie above another if it is made at high pressure or temperature. DFT can also misrank two forms, as r²SCAN puts rutile above anatase, and hcp Co above bcc.", "The gap in r²SCAN is typically 20 to 30% too narrow, by our tests."], "values": {"largest_r_pm_per_V": 2.65, "largest_n3r_pm_per_V": 26.1, "largest_n3r_over_the_permittivity_along_the_field_pm_per_V": 3.03, "of_the_largest_r": {"light_polarised": "at θ = 43° from z and φ = 90° from x", "field": "at θ = 41° from z and φ = 90° from x", "electrons_part_pm_per_V": 1.13, "ions_part_pm_per_V": 1.52, "clamped_permittivity_along_the_field": 8.9, "vibrations_that_give_most": [{"frequency_cm-1": 899, "part_pm_per_V": 0.28, "kinetic_energy": "61% on N and 39% on P"}, {"frequency_cm-1": 536, "part_pm_per_V": 0.26, "kinetic_energy": "67% on N and 33% on P"}, {"frequency_cm-1": 290, "part_pm_per_V": 0.25, "kinetic_energy": "79% on N and 21% on P"}]}, "of_the_largest_n3r_over_the_permittivity": {"light_polarised": "at θ = 47° from z and φ = 90° from x", "field": "at θ = 28° from z and φ = 90° from x", "refractive_index": 2.147, "r_pm_per_V": 2.57, "electrons_part_pm_per_V": 1.09, "ions_part_pm_per_V": 1.48, "clamped_permittivity_along_the_field": 8.4, "vibrations_that_give_most": [{"frequency_cm-1": 536, "part_pm_per_V": 0.33, "kinetic_energy": "67% on N and 33% on P"}, {"frequency_cm-1": 899, "part_pm_per_V": 0.32, "kinetic_energy": "61% on N and 39% on P"}]}, "r_pm_per_V": {"r33": 2.1, "r23": 1.9, "r42": 1.74, "r51": -0.58, "r13": 0.54}, "electrons_parts_pm_per_V": {"r33": 1.16, "r23": 0.63, "r42": 0.68, "r51": -0.33, "r13": -0.27}, "ions_parts_pm_per_V": {"r33": 0.94, "r23": 1.27, "r42": 1.06, "r51": -0.25, "r13": 0.81}, "refractive_indices_for_light_polarised": {"along a": 2.299, "along b": 2.188, "along c": 2.103}}, "structure": {"cell": {"a": 2.616, "b": 12.933, "c": 4.433}, "sites": [["P", "2a", 0, 0, 0], ["P", "4d", 0, 0.3176, 0.1532], ["N", "2b", 0, 0.5, 0.6971], ["N", "4d", 0, 0.1039, 0.7769], ["N", "4d", 0, 0.2249, 0.427]], "relaxed_in": "r²SCAN", "starting_structure": "a measured one from the Crystallography Open Database"}, "ground_state": {"method": "r²SCAN", "program": "dft", "energy_above_hull_meV_per_atom": 88, "magnetic_order": "none"}, "notes_on_the_results": {"notes": ["The electrons' response keeps r²SCAN's own gap, which is about 3.2 eV on its k-mesh, though a mesh can miss the band edges. The cell is clamped, as above its acoustic resonances, so the part that a piezoelectric strain adds is left out.", "The product n³r is largest for about the same light and field as r.", "The remaining notes are on the crystal's structure and ground state.", "The crystal lies 88 meV per atom above another structure of this formula, one from the Materials Project in space group C2/c."]}, "run_times": {"this_property": ["r²SCAN DFPT Raman tensors and χ⁽²⁾ with their ground state (8 atoms, 48 k-points, 288-point k-mesh for the density and further k-points of its own for the field's response): 19 s on 16 vCPUs (AMD EPYC).", "r²SCAN DFPT Γ-point phonons, permittivity and Born charges with their ground state (8 atoms, 135 k-points, further k-points of its own for the field's response): 12 s on 16 vCPUs (AMD EPYC).", "Together these used 8.3 vCPU-minutes."]}}